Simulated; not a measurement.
{"formula": "Co4PtAl5", "space_group": "P4/mmm", "property": "plasma frequency and Fermi velocity", "method": {"name": "r²SCAN", "program": "The DFT code and BoltzTraP2 26.3.1", "known_error": "In our tests on 28 metals, its plasma frequencies missed the measured ones by 13% in the median and were mostly too high, most of all in the magnets Fe and FeSn, at 1.7 and 2.6 times the measured."}, "notes": ["BoltzTraP2 interpolated the bands from 7280 irreducible k-points. The sums over the Fermi surface are at 300 K, without spin–orbit coupling, averaged over magnetic domains. The plasma frequency is Drude's, unscreened. All electrons are taken to have one mean free path λ, which isn't calculated. Correlations that make electrons heavier are left out.", "These are the figures of the magnetic order that is given, and can change much with that order.", "The remaining notes are on the crystal's structure and ground state.", "r²SCAN puts the magnetic metals Cr, Fe and Co too low in energy beside many of their compounds, so one that has been made can seem unstable, most of all where that element is among its competing phases.", "r²SCAN can give a metal moments that are too large, or that the real one lacks, and can choose the wrong order."], "caution": "The crystal's structure or ground state is in some doubt; see the notes after the results.", "structure": {"cell": {"a": 2.873, "c": 14.592}, "sites": [["Co", "2g", 0, 0, 0.2081], ["Co", "2g", 0, 0, 0.4033], ["Pt", "1a", 0, 0, 0], ["Al", "1d", 0.5, 0.5, 0.5], ["Al", "2h", 0.5, 0.5, 0.1159], ["Al", "2h", 0.5, 0.5, 0.3077]], "relaxed_in": "r²SCAN", "starting_structure": "a calculated one from the Alexandria database"}, "values": {"plasma_frequency_eV": 4.08, "rms_fermi_velocity_1e5_m_per_s": 5.46, "resistivity_times_mean_free_path_1e-16_ohm_m2": 17.4, "lowest_plasma_frequency_eV": 4.03, "highest_plasma_frequency_eV": 4.11, "resistivity_times_mean_free_path_along_best_axis_1e-16_ohm_m2": 17.2, "resistivity_times_mean_free_path_along_worst_axis_1e-16_ohm_m2": 17.4}, "ground_state": {"method": "r²SCAN", "program": "dft", "energy_above_hull_meV_per_atom": 29, "magnetic_order": "antiferromagnetic"}, "notes_on_the_results": {"notes": ["The plasma frequency is 4.11 eV in the ab plane and 4.03 along c, with a root mean square of 4.08. On their own k-mesh, these sums have 0.26 states per eV and atom at the Fermi level.", "The resistivity times λ is 17.4 × 10⁻¹⁶ Ω m² in the ab plane and 17.2 along c, with a harmonic mean of 17.4.", "The remaining notes are on the crystal's structure and ground state.", "In its magnetic order, a distortion strains the crystal by up to 1.7%, which is averaged out in the structure that is given."]}, "run_times": {"this_property": ["r²SCAN single point with band energies, 37 runs (20 atoms, 392 k-points, spin-polarised): from 36 s (bands at 72 k-points) to 87 s (bands at 404 k-points) on 16 vCPUs (AMD EPYC), summing to 43 min.", "BoltzTraP2, band interpolation and Boltzmann transport, 5 runs (20 atoms, 20 bands): from 7 s (168 irreducible k-points) to 54 s (2,640 irreducible k-points) on 4 vCPUs (AMD EPYC), summing to 92 s.", "BoltzTraP2, band interpolation and Boltzmann transport (20 atoms, 20 bands, 7,280 irreducible k-points): 4.1 min on 32 vCPUs (AMD EPYC).", "Together these used 14 vCPU-hours."]}}